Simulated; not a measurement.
{"formula": "Y6NiBr10", "space_group": "P-1", "property": "electric field gradients and quadrupole couplings", "method": {"name": "r²SCAN+rVV10", "program": "our DFT code", "known_error": "In our tests on 74 crystals, 83 quadrupole couplings of various elements lay typically 10% from the measured ones, and within 25% four times in five, though small ones can be far off."}, "notes": ["The gradients are for atoms at rest. Vzz is the tensor's principal value of largest size. A coupling is the size of eQVzz/h, for the isotope's tabulated quadrupole moment Q (Stone, IAEA, INDC(NDS)-0833, 2021). A site's number counts its element's sites in the structure's order.", "The gradient at Ni is less sure than the known error says. In our repeats of gradients over 0.3 × 10²¹ V/m² that passed our other checks, our DFT code's and VASP's sizes differed by over a quarter at 17 of 48 sites of Ni and 12 of 44 of Ir, against 4% of all others."], "caution": "Some of these results are doubtful; see the notes after them.", "values": {"sites": {"Y1": {"Vzz_1e21_V_per_m2": -7.72, "asymmetry": 0.24}, "Y2": {"Vzz_1e21_V_per_m2": -8.61, "asymmetry": 0.32}, "Y3": {"Vzz_1e21_V_per_m2": -8.81, "asymmetry": 0.5}, "Ni": {"Vzz_1e21_V_per_m2": -1.17, "asymmetry": 0.6, "isotope": "61Ni", "quadrupole_coupling_size_MHz": 4.57, "highest_NQR_line_MHz": 2.41}, "Br1": {"Vzz_1e21_V_per_m2": -11.4, "asymmetry": 0.87, "Vzz_axis": "at 88° to its shortest bond (to Y)", "isotope": "79Br", "quadrupole_coupling_size_MHz": 85.2, "highest_NQR_line_MHz": 47.7}, "Br2": {"Vzz_1e21_V_per_m2": 3.19, "asymmetry": 0.16, "Vzz_axis": "at 64° to its shortest bond (to Y)", "isotope": "79Br", "quadrupole_coupling_size_MHz": 23.8, "highest_NQR_line_MHz": 12.0}, "Br3": {"Vzz_1e21_V_per_m2": -11.4, "asymmetry": 0.85, "Vzz_axis": "at 86° to its shortest bond (to Y)", "isotope": "79Br", "quadrupole_coupling_size_MHz": 85.4, "highest_NQR_line_MHz": 47.6}, "Br4": {"Vzz_1e21_V_per_m2": -5.91, "asymmetry": 0.15, "Vzz_axis": "at 89° to its shortest bond (to Y)", "isotope": "79Br", "quadrupole_coupling_size_MHz": 44.1, "highest_NQR_line_MHz": 22.1}, "Br5": {"Vzz_1e21_V_per_m2": 5.55, "asymmetry": 0.15, "Vzz_axis": "towards a neighbouring Y", "isotope": "79Br", "quadrupole_coupling_size_MHz": 41.4, "highest_NQR_line_MHz": 20.8}}}, "structure": {"cell": {"a": 7.186, "b": 8.978, "c": 8.983, "alpha": 108.51, "beta": 97.21, "gamma": 105.97}, "sites": [["Y", "2i", 0.0253, 0.6999, 0.9053], ["Y", "2i", 0.1215, 0.0418, 0.7513], ["Y", "2i", 0.3638, 0.1378, 0.1791], ["Ni", "1a", 0, 0, 0], ["Br", "2i", 0.0887, 0.3715, 0.8194], ["Br", "2i", 0.2064, 0.7315, 0.6402], ["Br", "2i", 0.2662, 0.0862, 0.4654], ["Br", "2i", 0.3684, 0.4676, 0.2777], ["Br", "2i", 0.4493, 0.8165, 0.0892]], "relaxed_in": "r²SCAN+rVV10", "starting_structure": "a calculated one from the Materials Project"}, "ground_state": {"method": "r²SCAN+rVV10", "program": "our DFT code", "energy_above_hull_meV_per_atom": 0, "magnetic_order": "none"}, "notes_on_the_results": {"notes": ["By Löwdin's projections, Br1's p orbital along the axis of Vzz holds 1.88 electrons, and the two across it 1.78 each on average; Br3's p orbital along the axis of Vzz holds 1.88 electrons, and the two across it 1.77 each on average; Br4's p orbital along the axis of Vzz holds 1.85 electrons, and the two across it 1.78 each on average. These counts move charge from anions to cations, so they compare only between sites with like neighbours, and to about 0.03 electron. In our tests an imbalance of under 0.2 electron followed the gradient poorly.", "Where the asymmetry is near 1, Vzz's sign and axis say little.", "The remaining notes are on the crystal's structure and ground state.", "At its size, the gap in r²SCAN+rVV10 is typically 20 to 40% too narrow, by our tests, and can be under half the real one."]}, "run_times": {"this_property": ["Our DFT code, r²SCAN+rVV10 single point with electric field gradients (17 atoms, 96 k-points): 22 s on 16 vCPUs (AMD EPYC).", "Our DFT code, r²SCAN+rVV10 single point (17 atoms, 96 k-points): 30 s on 16 vCPUs (AMD EPYC).", "Together these used 14 vCPU-minutes."]}}